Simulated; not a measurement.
{"formula": "RbK2YV2O8", "space_group": "P-3m1", "property": "spin–orbit splittings at the band edges", "method": {"name": "r²SCAN with spin–orbit coupling", "program": "dft", "known_error": "In our tests on 11 semiconductors with no atom heavier than tellurium, r²SCAN's split-off energies were typically 5% under the measured ones (in Carrier and Wei, arXiv:cond-mat/0403409), while its gaps are usually too narrow, and its spin splittings have had only one test against measurement (Sakano et al., arXiv:1205.3005)."}, "notes": ["The bands, and so the gap, were made self-consistent with spin–orbit coupling, with no atom moved.", "The crystal has an inversion, which with time reversal keeps every level twofold, so no band's spins are split.", "The remaining notes are on the crystal's structure and ground state.", "In a chromate or an alkali metal's vanadate, the gap in r²SCAN can be too wide, as four were by 15 to 23% in our tests."], "values": {"r²SCAN_gap_without_the_coupling_eV": 3.8, "r²SCAN_gap_with_the_coupling_eV": 3.79, "valence_top_at": "M", "conduction_bottom_at": "Γ", "valence_spin_splitting_meV": 0, "valence_spin_splitting_coefficient_α_eV_Å": 0, "conduction_spin_splitting_meV": 0, "conduction_spin_splitting_coefficient_α_eV_Å": 0}, "structure": {"cell": {"a": 5.938, "c": 7.629}, "sites": [["Rb", "1a", 0, 0, 0], ["K", "2d", "1/3", "2/3", 0.3109], ["Y", "1b", 0, 0, 0.5], ["V", "2d", "1/3", "2/3", 0.755], ["O", "2d", "1/3", "2/3", 0.971], ["O", "6i", 0.1756, 0.8244, 0.6748]], "relaxed_in": "r²SCAN", "starting_structure": "a calculated one from the Materials Project"}, "ground_state": {"method": "r²SCAN", "program": "dft", "energy_above_hull_meV_per_atom": 0, "magnetic_order": "none"}, "notes_on_the_results": {"notes": ["Without the coupling, neither edge is a threefold level that lies clear of the other bands, so no split-off energy is given."]}, "run_times": {"this_property": ["r²SCAN+SOC single point with band energies (14 atoms, 48 k-points, with a search for the band edges over many further k-points): 7 s on 16 vCPUs (Intel Xeon)."]}}